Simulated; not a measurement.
{"material": "amorphous SiO₂/largely crystalline HfO₂ with an oxide layer of 75% Sn and 25% Li", "family": "dipole layers between amorphous silica and largely crystalline hafnia", "design": {"dopant": "Sn", "codopant": "Li", "share": 25}, "added_cations_1e14_per_cm2": {"Li": 1.81, "Sn": 5.44}, "method": "Learned potentials made this structure. NEP89 quenched the two films, and PET-MAD relaxed them, and then, with every mass set to 25 u, melted the middle of the stack at 5000 K, held it at 3200 K for 4.5 ps, cooled it to 1400 K in 9 ps and then to 100 K, and relaxed it. r²SCAN at 500 eV (PAW, Γ point, dipole correction) then relaxed it for up to 12 steps, towards 0.12 eV/Å. Atoms tagged 0 stayed where the potentials put them, and those tagged 2 moved as one body. The undoped stacks' and crystalline oxides' values were calculated beforehand in the DFT code, with the same PAW files. A threshold shift is the vacuum step of a blank, which is the same stack with a layer of HfO₂, less this stack's.", "check_against_measurements": "This method missed its check: for six elements, differences between mean shifts were 0.32 V off, where 0.25 was allowed and predicting no change gives 0.44. That supports a large change's direction, and not its size. The other quantities are unchecked. No measured shift was compared for Li. No measured shift was compared for Sn.", "limits": "There is no silicon channel, gate metal or fixed charge, and the layer was put at the interface by hand. The potentials have no explicit long-range electrostatics. PET-MAD's energies favour large dipoles more than r²SCAN's do, so it probably exaggerates differences between layers. The slab's free faces can set its gap. The melt's height is fixed by an assumed volume for each oxide, which the added thickness mostly repeats.", "note": "This is one small glass. Its step scatters from glass to glass by 0.6 to 1.2 V, depending on the layer, so only the mean of many is a prediction. A state's shares are as the DFT code divides it among the atoms, and another division would give other shares.", "zero_of_the_shifts": "The blank only adds HfO₂ to HfO₂, which should shift nothing, yet its vacuum step lies 0.26 ± 0.05 V from that of the stack with no layer, for an unknown cause. So the zero of these shifts is unsure by about that much, and those from the blank were mostly more negative than the measured ones.", "threshold_shift_of_all_cells_V": {"mean": -0.307, "standard_error": 0.076, "cells": 122, "mean_from_the_stack_with_no_layer": -0.059}, "r2SCAN": {"vacuum_step_hafnia_less_silica_eV": -0.94, "slab_gap_eV": 2.724, "highest_filled_state_shares": {"O": 0.63, "Si": 0.01, "Hf": 0.01, "Sn": 0.34, "Li": 0.01}, "lowest_empty_state_shares": {"O": 0.6, "Si": 0.01, "Hf": 0.03, "Sn": 0.36, "Li": 0.01}, "threshold_shift_V": -0.915, "largest_force_left_eV_per_angstrom": 0.093, "dopants": {"Li": {"effective_coordination_number": 2.82, "oxygen_bond_angstrom": 1.959, "share_of_its_oxygens_on_Si": 0.17, "share_of_its_oxygens_on_Hf": 0.67}, "Sn": {"effective_coordination_number": 4.11, "oxygen_bond_angstrom": 2.017, "share_of_its_oxygens_on_Si": 0.21, "share_of_its_oxygens_on_Hf": 0.53}}, "Si_O_Si_bridges": 46, "oxygens_on_one_Si": 4, "O_O_bonds": 1}, "structure_from_the_learned_potentials": {"cell_angstrom": [10.5, 10.5, 29.0], "elements": "O O O O O O O O O O Si O O Si O Si O Si Si Si O O Si O Si Si O O O O O O O O O Si Si Si Si O O O O Si Si Si Si O O O O O O Si O Si Si Si O Si Si O O O Si O O O O O O O Hf O O Hf O O O Hf Hf O Hf O Hf Hf Hf Hf O Hf O O Hf O O O Hf Hf Hf O O O O O O O O O O O O Hf Hf O Hf Hf O O O Hf O O Hf O O O O O Hf O O O O O O Hf O O Hf O O O O Hf Sn O O O O Sn O Sn O Li Li Sn O O O Sn O Sn O O O", "tags": "000000101001100110010111001110000001011111110011010100101011101010111111111211222211112211212122112222211112221211221211111121212122122122112222111111111111111111111", "positions_angstrom": [[5.554, 1.892, 6.27], [6.562, 4.452, 5.762], [10.26, 9.547, 7.707], [0.335, 1.472, 8.826], [4.855, 10.169, 7.634], [3.696, 0.195, 5.294], [10.317, 3.975, 13.019], [0.95, 10.071, 5.38], [2.578, 7.387, 14.501], [6.982, 8.707, 7.735], [5.445, 3.518, 6.564], [3.538, 5.977, 10.324], [4.11, 1.246, 11.863], [2.313, 3.588, 6.198], [0.058, 5.784, 7.973], [3.916, 7.491, 10.005], [0.06, 6.616, 13.515], [0.138, 5.9, 6.358], [1.889, 1.726, 8.43], [6.055, 8.856, 11.378], [4.656, 7.613, 8.54], [2.734, 8.597, 9.883], [1.607, 6.999, 13.231], [7.874, 3.403, 9.425], [2.177, 0.62, 5.754], [10.296, 10.442, 9.036], [4.792, 5.544, 12.833], [1.422, 2.391, 11.647], [9.318, 2.339, 11.286], [8.821, 9.131, 5.677], [3.919, 3.954, 6.106], [5.776, 3.847, 8.154], [0.394, 7.495, 6.009], [2.238, 0.575, 7.362], [6.264, 9.827, 5.494], [5.728, 1.131, 12.203], [7.304, 8.705, 6.122], [3.001, 2.243, 11.179], [10.377, 5.852, 9.568], [0.841, 6.97, 10.18], [8.724, 0.575, 9.471], [6.55, 5.609, 10.267], [4.732, 7.942, 11.349], [3.622, 5.231, 11.783], [7.601, 5.665, 6.204], [6.919, 4.729, 8.958], [8.152, 1.96, 10.213], [6.076, 10.039, 12.47], [7.612, 5.646, 7.826], [2.231, 5.674, 12.539], [9.173, 5.46, 5.758], [1.573, 8.316, 12.268], [2.057, 3.175, 7.745], [10.387, 9.056, 6.165], [0.386, 9.639, 10.287], [5.102, 0.3, 6.15], [7.772, 6.397, 11.034], [5.566, 8.991, 8.5], [0.186, 4.454, 10.359], [1.343, 8.402, 10.67], [0.076, 3.298, 11.503], [7.103, 7.134, 5.667], [7.329, 7.864, 11.549], [1.957, 2.213, 5.331], [9.49, 5.402, 13.416], [1.336, 4.87, 5.848], [5.988, 9.577, 9.93], [8.394, 5.549, 12.24], [3.642, 3.699, 11.305], [8.922, 6.46, 9.912], [2.89, 1.652, 9.679], [6.763, 1.663, 11.068], [4.865, 2.908, 18.269], [5.059, 2.786, 16.167], [8.345, 6.859, 19.983], [1.303, 7.186, 22.174], [6.532, 6.8, 18.021], [0.718, 4.338, 15.618], [8.302, 5.821, 23.65], [10.053, 4.521, 23.279], [4.805, 1.937, 22.177], [4.805, 5.818, 23.646], [10.008, 5.376, 19.612], [1.093, 1.642, 16.56], [1.515, 2.831, 18.256], [8.189, 8.144, 18.209], [6.551, 9.77, 23.276], [6.556, 4.525, 23.277], [9.556, 6.295, 17.715], [6.529, 0.187, 19.595], [6.551, 8.298, 21.884], [8.304, 4.282, 19.846], [1.302, 1.936, 22.178], [1.177, 6.901, 19.94], [1.302, 8.626, 23.699], [8.301, 0.568, 23.653], [4.884, 8.073, 18.365], [9.969, 0.044, 19.671], [10.051, 9.772, 23.277], [3.054, 3.047, 21.892], [10.053, 3.048, 21.891], [8.3, 8.627, 23.696], [4.806, 3.378, 23.703], [3.232, 1.571, 18.067], [4.76, 9.568, 19.813], [3.21, 9.354, 17.772], [4.833, 6.89, 20.032], [4.799, 0.568, 23.649], [10.053, 8.297, 21.887], [3.053, 8.299, 21.887], [1.338, 4.383, 19.779], [8.302, 7.186, 22.172], [3.062, 5.448, 19.544], [8.208, 9.517, 19.831], [4.802, 7.186, 22.172], [3.054, 4.521, 23.279], [1.258, 1.64, 19.9], [1.304, 5.817, 23.647], [2.604, 2.805, 14.043], [6.586, 5.461, 19.565], [4.739, 8.209, 16.117], [10.102, 3.745, 18.162], [1.475, 8.219, 18.406], [1.487, 9.645, 19.777], [8.304, 3.378, 23.703], [6.524, 1.53, 18.128], [10.05, 5.769, 21.691], [3.062, 6.866, 18.083], [8.303, 1.935, 22.179], [4.821, 1.652, 20.058], [1.302, 3.375, 23.706], [3.045, 0.52, 21.692], [6.593, 4.06, 18.064], [3.053, 5.77, 21.692], [10.048, 0.519, 21.694], [3.167, 0.31, 19.576], [4.802, 8.626, 23.7], [6.55, 0.52, 21.692], [8.178, 2.744, 18.363], [1.057, 9.05, 16.324], [1.3, 0.567, 23.651], [6.554, 5.77, 21.689], [6.556, 3.048, 21.889], [3.051, 9.773, 23.277], [4.412, 5.818, 14.843], [4.799, 4.375, 19.78], [8.589, 9.127, 16.283], [9.5, 0.963, 17.935], [5.509, 7.692, 14.985], [0.788, 2.553, 14.782], [6.494, 9.3, 18.031], [4.141, 1.86, 14.762], [5.84, 1.882, 13.652], [6.844, 2.835, 15.34], [7.066, 8.838, 15.25], [10.06, 10.5, 16.238], [10.092, 8.873, 18.424], [8.608, 5.403, 14.747], [10.088, 0.989, 14.477], [2.934, 9.072, 15.672], [3.084, 4.067, 17.959], [9.472, 4.771, 16.411], [8.408, 3.092, 16.319], [8.342, 1.552, 20.083], [3.557, 0.014, 14.582]]}, "structure_after_r2SCAN": {"cell_angstrom": [10.5, 10.5, 29.0], "elements": "O O O O O O O O O O Si O O Si O Si O Si Si Si O O Si O Si Si O O O O O O O O O Si Si Si Si O O O O Si Si Si Si O O O O O O Si O Si Si Si O Si Si O O O Si O O O O O O O Hf O O Hf O O O Hf Hf O Hf O Hf Hf Hf Hf O Hf O O Hf O O O Hf Hf Hf O O O O O O O O O O O O Hf Hf O Hf Hf O O O Hf O O Hf O O O O O Hf O O O O O O Hf O O Hf O O O O Hf Sn O O O O Sn O Sn O Li Li Sn O O O Sn O Sn O O O", "tags": "000000101001100110010111001110000001011111110011010100101011101010111111111211222211112211212122112222211112221211221211111121212122122122112222111111111111111111111", "positions_angstrom": [[5.554, 1.892, 6.27], [6.562, 4.452, 5.762], [10.26, 9.547, 7.707], [0.335, 1.472, 8.826], [4.855, 10.169, 7.634], [3.696, 0.195, 5.294], [10.317, 3.986, 12.889], [0.95, 10.071, 5.38], [2.718, 7.12, 14.452], [6.982, 8.707, 7.735], [5.445, 3.518, 6.564], [3.564, 5.935, 10.263], [4.174, 1.161, 11.801], [2.313, 3.588, 6.198], [0.058, 5.784, 7.973], [3.935, 7.465, 10.009], [0.124, 6.473, 13.668], [0.138, 5.9, 6.358], [1.889, 1.726, 8.43], [6.102, 8.816, 11.348], [4.656, 7.613, 8.54], [2.742, 8.56, 9.953], [1.641, 6.846, 13.236], [7.883, 3.387, 9.402], [2.177, 0.62, 5.754], [10.296, 10.442, 9.036], [4.831, 5.487, 12.718], [1.481, 2.331, 11.668], [9.387, 2.305, 11.226], [8.821, 9.131, 5.677], [3.919, 3.954, 6.106], [5.776, 3.847, 8.154], [0.394, 7.495, 6.009], [2.238, 0.575, 7.362], [6.264, 9.827, 5.494], [5.78, 1.071, 12.176], [7.304, 8.705, 6.122], [3.043, 2.163, 11.168], [10.431, 5.763, 9.574], [0.825, 6.945, 10.168], [8.727, 0.554, 9.448], [6.561, 5.552, 10.309], [4.787, 7.887, 11.336], [3.64, 5.16, 11.698], [7.601, 5.665, 6.204], [6.919, 4.729, 8.958], [8.185, 1.954, 10.192], [6.129, 9.988, 12.441], [7.612, 5.646, 7.826], [2.236, 5.556, 12.452], [9.173, 5.46, 5.758], [1.538, 8.192, 12.306], [2.057, 3.175, 7.745], [10.387, 9.056, 6.165], [0.403, 9.619, 10.282], [5.102, 0.3, 6.15], [7.783, 6.316, 11.116], [5.566, 8.991, 8.5], [0.344, 4.346, 10.262], [1.331, 8.36, 10.702], [0.15, 3.262, 11.472], [7.103, 7.134, 5.667], [7.39, 7.848, 11.442], [1.957, 2.213, 5.331], [9.52, 5.278, 13.5], [1.336, 4.87, 5.848], [5.981, 9.578, 9.924], [8.309, 5.644, 12.473], [3.691, 3.618, 11.267], [8.953, 6.212, 10.021], [2.902, 1.607, 9.659], [6.823, 1.658, 11.086], [5.036, 2.15, 18.418], [5.215, 2.181, 16.326], [8.532, 6.06, 20.119], [1.479, 6.356, 22.312], [6.704, 6.043, 18.188], [0.812, 3.648, 15.56], [8.479, 4.99, 23.788], [10.229, 3.691, 23.417], [4.982, 1.107, 22.315], [4.982, 4.987, 23.784], [10.197, 4.603, 19.734], [1.319, 0.911, 16.698], [1.681, 2.057, 18.45], [8.367, 7.375, 18.338], [6.727, 8.94, 23.414], [6.732, 3.694, 23.415], [9.748, 5.58, 17.84], [6.7, -0.572, 19.705], [6.728, 7.467, 22.022], [8.512, 3.487, 19.956], [1.478, 1.105, 22.316], [1.342, 6.1, 20.064], [1.478, 7.796, 23.837], [8.477, -0.262, 23.792], [5.043, 7.287, 18.526], [10.144, -0.724, 19.804], [10.227, 8.941, 23.415], [3.23, 2.217, 22.031], [10.229, 2.217, 22.029], [8.476, 7.797, 23.834], [4.983, 2.547, 23.842], [3.401, 0.813, 18.247], [4.956, 8.768, 19.959], [3.364, 8.621, 17.959], [5.004, 6.078, 20.174], [4.976, -0.262, 23.787], [10.229, 7.467, 22.025], [3.229, 7.468, 22.025], [1.506, 3.57, 19.958], [8.479, 6.355, 22.31], [3.231, 4.665, 19.688], [8.359, 8.737, 19.92], [4.978, 6.356, 22.31], [3.23, 3.691, 23.417], [1.401, 0.822, 20.048], [1.48, 4.986, 23.786], [2.642, 2.006, 14.081], [6.77, 4.679, 19.712], [4.777, 7.434, 16.306], [10.314, 3.042, 18.209], [1.637, 7.452, 18.551], [1.662, 8.84, 19.942], [8.48, 2.548, 23.842], [6.716, 0.776, 18.228], [10.226, 4.938, 21.83], [3.236, 6.111, 18.249], [8.479, 1.104, 22.317], [5.021, 0.844, 20.188], [1.478, 2.545, 23.845], [3.222, -0.311, 21.831], [6.775, 3.303, 18.211], [3.229, 4.94, 21.831], [10.225, -0.311, 21.832], [3.347, -0.493, 19.724], [4.979, 7.795, 23.838], [6.726, -0.311, 21.831], [8.374, 2.005, 18.46], [1.242, 8.404, 16.482], [1.476, -0.263, 23.789], [6.731, 4.939, 21.827], [6.732, 2.218, 22.028], [3.228, 8.942, 23.415], [4.515, 5.435, 14.719], [4.972, 3.582, 19.92], [8.721, 8.407, 16.462], [9.7, 0.235, 18.057], [5.692, 7.163, 15.186], [0.908, 1.79, 14.977], [6.63, 8.55, 18.078], [4.292, 1.367, 14.866], [5.861, 1.763, 13.661], [6.939, 2.441, 15.461], [6.896, 8.499, 16.023], [10.193, 9.728, 16.377], [10.267, 8.124, 18.558], [8.787, 5.0, 14.9], [10.233, 0.232, 14.634], [3.119, 8.568, 15.863], [3.229, 3.307, 18.113], [9.631, 4.122, 16.459], [8.56, 2.454, 16.391], [8.516, 0.77, 20.194], [4.082, -0.569, 14.923]]}, "run_times": ["melt and quench of 2 cells with the learned potential PET-MAD, 64 runs (165 atoms): 2,043 to 7,352 s each on 4 vCPUs (AMD EPYC, Intel Xeon).", "r²SCAN relaxation, 126 runs (165 atoms): 115 to 735 s each on 16 vCPUs (AMD EPYC, Intel Xeon).", "HSE06 single point, 3 runs (165 atoms): 440 to 572 s each on 16 vCPUs (AMD EPYC)."]}